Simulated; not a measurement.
{"material": "amorphous Si₃₉Ca₃₇B₂₄ oxide", "family": "silicate glasses and oxynitrides", "design": {"base": "B", "second": "Ca", "second_percent": 37, "third": "Si", "third_percent": 39, "fourth": null, "fourth_percent": 0, "nitrogen": 0}, "nominal_atomic_percent": {"B": 9.56, "Ca": 14.74, "O": 60.16, "Si": 15.54}, "method": "One cell of this glass, which learned potentials quenched from the melt and DFT then relaxed. One cell's values scatter about the glass's. Springs kept the hot anions from pairing. So fast a quench leaves more disorder than a real glass has, and the composition may really crystallise or unmix. VASP then calculated the cells in r²SCAN+rVV10 at one k-point, without spin. A cell counts as relaxed if no force is over 0.15 eV/Å. A learned potential proposes how the ions follow a strain or a field, and directions in which it slides are pinned. That can leave one cell's modulus a fifth too high. The moduli are Voigt's averages, an upper bound. Neighbours are counted within 1.32 times the cation's usual distance to its three nearest anions, and their means are over the cations. The mean bond length averages each kind of bond's median. The formation energy is from the elements' crystals and molecules, whose runs had their own cutoff and k-meshes, with no correction. The electrons' responses are plain r²SCAN's. The spectrum is of independent electrons on a finer mesh, with the empty bands raised by HSE06's shift. Tauc's line is fitted where α is 30,000 to 200,000 per cm, and no gap is given where it ends well below the cells' lowest transitions. The index is at 633 nm, from ε∞ in a finite field, with that spectrum's dispersion.", "check_against_measurements": {"summary": "Against measurements on dense films and bulk glasses of oxides and oxynitrides, this method's mean error, and its root-mean-square error in a change, were: density 1% low and 5% (45 cases); Young's modulus 18% low and 21% (29 cases); index 1% high and 3% (34 cases); dielectric constant κ 3% low and 37% (76 cases); Tauc gap 13% low and 23% (31 cases, and 1 with no value). Over amorphous materials of all sorts, they were 1% high and 2% for 50 bond lengths, and 1% high and 13% for 53 coordination numbers. No formation energy or thermal conductivity was compared.", "properties": {"density": {"bar": "met", "least_change_taken_as_resolved": "12%"}, "Young's modulus": {"bar": "missed, with an error in a change of 21% (23% among films), against a bar of 11% and 64% for predicting no change", "least_change_taken_as_resolved": "26%"}, "refractive index": {"bar": "missed, with an error in a change of 4.1% among films, against a bar of 3.5% and 19% for predicting no change", "least_change_taken_as_resolved": "7%"}, "dielectric constant κ": {"bar": "missed, with an error in a change of 37% (45% among films), against a bar of 15% and 90% for predicting no change", "least_change_taken_as_resolved": "57%"}, "Tauc gap": {"bar": "missed, with an error in a change of 23%, against a bar of 9% and 39% for predicting no change", "least_change_taken_as_resolved": "26%"}, "mean bond length": {"bar": "missed, with an error in a change of 2.7% among films, against a bar of 2% and 22% for predicting no change", "least_change_taken_as_resolved": "4%"}, "mean coordination number": {"bar": "missed, with an error in a change of 13% (15% among films), against a bar of 10% and 69% for predicting no change", "least_change_taken_as_resolved": "17%"}}}, "atoms_in_the_cell": {"B": 10, "Ca": 15, "O": 62, "Si": 16}, "density_g_per_cm3": 2.656, "youngs_modulus_gpa": 55.948, "mean_coordination": 4.537, "mean_bond_length_angstrom": 1.969, "formation_energy_ev_per_atom": -3.039, "static_dielectric_constant": 7.644, "refractive_index": 1.61, "tauc_gap_ev": 6.509, "bulk_modulus_gpa": 52.539, "shear_modulus_gpa": 21.152, "electronic_dielectric_constant": 2.553, "hse06_gap_between_levels_at_gamma_ev": 5.743, "failures": [], "structure_from_the_learned_potential": {"cubic_cell_side_angstrom": 11.083, "positions_angstrom": {"B": [[10.2, 10.213, 2.153], [5.693, 7.444, 8.462], [9.375, 6.714, 8.407], [10.035, 4.149, 1.425], [4.282, 2.368, 5.096], [2.612, 4.494, 8.162], [8.717, 0.126, 7.539], [1.151, 6.869, 0.827], [4.039, 9.025, 1.357], [1.39, 7.936, 4.676]], "Ca": [[4.547, 7.873, 4.46], [3.924, 2.716, 9.955], [5.88, 4.834, 7.067], [7.647, 5.652, 10.851], [0.0, 5.556, 6.148], [2.592, 10.891, 3.597], [0.174, 4.837, 10.016], [10.22, 7.111, 2.566], [9.2, 2.609, 6.768], [5.773, 11.074, 6.211], [0.022, 1.624, 2.448], [3.982, 6.244, 10.303], [9.904, 8.716, 10.456], [9.957, 1.382, 10.417], [10.598, 10.077, 5.006]], "O": [[5.609, 5.528, 0.875], [9.092, 8.142, 8.255], [1.776, 6.343, 10.865], [1.482, 4.495, 4.231], [6.081, 6.326, 9.063], [7.246, 3.373, 7.945], [9.482, 0.952, 4.009], [3.224, 3.112, 5.606], [7.311, 4.193, 3.467], [6.271, 6.363, 5.37], [9.422, 4.119, 5.287], [5.404, 3.17, 4.86], [8.689, 6.184, 3.973], [9.87, 10.829, 1.009], [2.093, 0.445, 10.019], [1.732, 9.198, 4.907], [9.61, 5.343, 0.986], [9.298, 5.914, 7.36], [1.346, 0.819, 7.61], [0.235, 10.367, 2.871], [4.666, 10.604, 8.43], [5.072, 8.397, 0.626], [9.21, 9.274, 2.809], [6.515, 10.092, 10.256], [7.47, 1.463, 5.784], [5.17, 3.231, 2.23], [3.93, 4.733, 8.415], [9.785, 0.212, 6.789], [1.435, 1.757, 4.131], [8.31, 8.159, 5.714], [3.021, 9.529, 0.537], [6.995, 1.648, 3.198], [4.262, 1.051, 4.908], [0.28, 7.889, 0.855], [6.937, 8.048, 3.536], [3.7, 5.322, 2.807], [4.38, 7.95, 8.624], [10.705, 3.2, 0.702], [7.333, 10.458, 4.304], [2.281, 9.528, 8.22], [6.852, 9.96, 1.726], [0.121, 7.447, 4.709], [4.276, 9.258, 6.274], [1.58, 5.287, 7.883], [2.294, 0.865, 1.554], [10.79, 2.748, 8.682], [4.396, 0.536, 10.96], [0.711, 3.063, 6.31], [2.311, 3.09, 8.441], [2.435, 6.948, 4.369], [3.505, 4.136, 0.382], [8.053, 2.823, 10.454], [10.969, 10.373, 9.322], [9.869, 3.884, 2.806], [4.015, 9.15, 2.681], [7.76, 7.973, 0.184], [8.428, 1.069, 8.564], [6.461, 8.118, 7.56], [5.946, 1.527, 9.285], [1.234, 6.147, 2.144], [7.74, 10.212, 7.398], [9.7, 6.413, 9.675]], "Si": [[1.718, 3.03, 4.994], [2.842, 0.052, 0.333], [1.32, 10.743, 8.781], [7.537, 7.073, 4.736], [7.949, 8.605, 7.236], [3.831, 9.289, 7.804], [7.937, 0.95, 4.342], [0.982, 2.386, 7.797], [7.416, 2.308, 9.11], [2.217, 5.673, 3.336], [6.211, 3.025, 3.431], [5.411, 0.062, 9.779], [4.525, 4.566, 1.543], [8.824, 4.511, 3.9], [7.591, 9.465, 3.048], [6.589, 9.006, 0.426]]}}, "structure_relaxed_by_dft": {"cubic_cell_side_angstrom": 11.037, "positions_angstrom": {"B": [[10.172, 10.16, 2.131], [5.681, 7.422, 8.413], [9.343, 6.661, 8.365], [10.038, 4.107, 1.4], [4.28, 2.371, 5.104], [2.603, 4.506, 8.149], [8.706, 0.167, 7.503], [1.163, 6.885, 0.803], [3.999, 8.953, 1.359], [1.372, 7.93, 4.697]], "Ca": [[4.552, 7.779, 4.435], [3.874, 2.707, 9.98], [5.818, 4.807, 7.025], [7.639, 5.604, 10.806], [0.025, 5.543, 6.113], [2.62, 10.834, 3.629], [0.196, 4.823, 9.98], [10.201, 7.094, 2.555], [9.139, 2.664, 6.784], [5.757, 11.0, 6.183], [0.068, 1.599, 2.426], [3.992, 6.248, 10.271], [9.849, 8.683, 10.397], [9.896, 1.379, 10.379], [10.547, 10.056, 5.0]], "O": [[5.609, 5.487, 0.87], [9.061, 8.092, 8.209], [1.79, 6.351, 10.8], [1.488, 4.483, 4.2], [6.085, 6.319, 9.031], [7.186, 3.383, 7.93], [9.44, 0.922, 3.945], [3.22, 3.122, 5.61], [7.298, 4.159, 3.412], [6.262, 6.309, 5.346], [9.408, 4.096, 5.251], [5.402, 3.18, 4.861], [8.672, 6.141, 3.928], [9.859, 10.776, 0.979], [2.025, 0.407, 9.999], [1.703, 9.19, 4.947], [9.632, 5.316, 0.973], [9.283, 5.855, 7.319], [1.366, 0.83, 7.581], [0.248, 10.299, 2.864], [4.616, 10.557, 8.37], [5.029, 8.333, 0.604], [9.163, 9.225, 2.769], [6.464, 10.02, 10.183], [7.447, 1.461, 5.762], [5.103, 3.211, 2.248], [3.923, 4.73, 8.403], [9.776, 0.296, 6.759], [1.449, 1.743, 4.132], [8.292, 8.116, 5.668], [2.969, 9.454, 0.548], [6.942, 1.617, 3.177], [4.26, 1.054, 4.918], [0.273, 7.889, 0.837], [6.904, 7.988, 3.499], [3.728, 5.364, 2.837], [4.355, 7.91, 8.563], [10.7, 3.156, 0.669], [7.297, 10.399, 4.289], [2.236, 9.464, 8.168], [6.791, 9.918, 1.708], [0.102, 7.427, 4.691], [4.245, 9.204, 6.21], [1.576, 5.304, 7.847], [2.289, 0.855, 1.572], [10.725, 2.742, 8.659], [4.349, 0.496, 10.913], [0.715, 3.081, 6.299], [2.279, 3.107, 8.461], [2.419, 6.934, 4.405], [3.445, 4.162, 0.423], [7.987, 2.837, 10.448], [10.865, 10.325, 9.225], [9.858, 3.832, 2.778], [3.988, 9.065, 2.684], [7.728, 7.924, 0.187], [8.373, 1.086, 8.541], [6.438, 8.115, 7.512], [5.892, 1.524, 9.257], [1.268, 6.176, 2.135], [7.752, 10.185, 7.339], [9.66, 6.371, 9.638]], "Si": [[1.718, 3.028, 4.986], [2.798, 0.022, 0.345], [1.283, 10.686, 8.727], [7.521, 7.021, 4.698], [7.932, 8.579, 7.186], [3.786, 9.238, 7.738], [7.904, 0.94, 4.318], [0.972, 2.389, 7.781], [7.356, 2.314, 9.096], [2.223, 5.684, 3.337], [6.181, 3.006, 3.418], [5.363, 0.048, 9.721], [4.502, 4.567, 1.562], [8.81, 4.469, 3.859], [7.549, 9.416, 3.021], [6.545, 8.95, 0.41]]}}, "run_times": ["melt and quench on the learned potential PET-MAD-S 1.6 (with VASP's single points, to correct its pressure), 6 runs (103 to 105 atoms): 4,679 to 8,421 s each on 4 vCPUs (AMD EPYC, Intel Xeon).", "r²SCAN+rVV10 relaxation in VASP, 6 runs (103 to 105 atoms): 500 to 1,407 s each on 16 vCPUs (AMD EPYC).", "r²SCAN response to a field in VASP, 4 runs (103 atoms): 712 to 1,566 s each on 16 vCPUs (AMD EPYC, Intel Xeon).", "r²SCAN+rVV10 force constants in VASP, 4 runs (103 atoms): 471 to 622 s each on 16 vCPUs (AMD EPYC, Intel Xeon).", "r²SCAN+rVV10 elastic constants in VASP, 6 runs (103 to 105 atoms): 685 to 991 s each on 16 vCPUs (AMD EPYC, Intel Xeon).", "HSE06 levels in VASP, 4 runs (103 atoms): 115 to 232 s each on 16 vCPUs (AMD EPYC, Intel Xeon).", "r²SCAN optical spectrum in VASP, 4 runs (103 atoms): 424 to 528 s each on 16 vCPUs (AMD EPYC, Intel Xeon)."]}